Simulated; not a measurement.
{"formula": "Li7Nb12O24", "space_group": "P-1", "property": "Bader charges", "method": {"name": "r²SCAN, with Bader's analysis of the density", "program": "our DFT code", "known_error": "In our tests on over 100 crystals, our DFT code's and VASP's mean charges of an element differed by 0.01 e in the median, and by about 0.3 e at most, in perchlorates, where our DFT code's match a calculation with all the electrons."}, "notes": ["Sites are numbered by element in the order of the structure's list, and are given only where an element's atoms differ by 0.05 e or more.", "A Bader charge is not an oxidation state: in a salt it's usually smaller, and in an alloy it also counts how the atoms share the space.", "Our own script averages the atoms' charges, and gives any maximum of the density on a bond between two like atoms of a non-metal or metalloid to those atoms.", "Electrons between the atoms, as in an electride, count as an atom's unless the density has a maximum there.", "The remaining notes are on the crystal's structure and ground state.", "Without a U, r²SCAN can turn an insulating oxide or halide with moments into a metal.", "r²SCAN can give a metal moments that are too large, or that the real one lacks, and can choose the wrong order."], "caution": "The crystal's structure or ground state is in some doubt; see the notes after the results.", "values": {"mean_charges_e": {"Li": 0.91, "Nb": 2.0, "O": -1.26}, "charges_of_unlike_sites_e": {"Nb1": 2.0, "Nb2": 1.99, "Nb3": 2.07, "Nb4": 1.93, "Nb5": 1.99, "Nb6": 1.99, "O1": -1.28, "O2": -1.28, "O3": -1.28, "O4": -1.28, "O5": -1.28, "O6": -1.28, "O7": -1.21, "O8": -1.21, "O9": -1.2, "O10": -1.29, "O11": -1.29, "O12": -1.29}, "mean_basin_volumes_Å3": {"Li": 3.1, "Nb": 10.9, "O": 13.1}}, "structure": {"cell": {"a": 5.083, "b": 8.796, "c": 10.859, "alpha": 82.25, "beta": 76.83, "gamma": 90}, "sites": [["Li", "1a", 0, 0, 0], ["Li", "2i", 0.0011, 0.3344, 0.999], ["Li", "2i", 0.2593, 0.0833, 0.4998], ["Li", "2i", 0.2597, 0.4169, 0.4996], ["Nb", "2i", 0.0391, 0.13, 0.2532], ["Nb", "2i", 0.0383, 0.4526, 0.2533], ["Nb", "2i", 0.0446, 0.7908, 0.2528], ["Nb", "2i", 0.4546, 0.708, 0.7521], ["Nb", "2i", 0.4696, 0.0425, 0.7534], ["Nb", "2i", 0.4691, 0.3729, 0.7532], ["O", "2i", 0.142, 0.6009, 0.3717], ["O", "2i", 0.1417, 0.942, 0.3715], ["O", "2i", 0.1603, 0.2713, 0.3726], ["O", "2i", 0.2221, 0.1883, 0.8696], ["O", "2i", 0.2253, 0.5192, 0.87], ["O", "2i", 0.2251, 0.8578, 0.8699], ["O", "2i", 0.2479, 0.6437, 0.1354], ["O", "2i", 0.2473, 0.9778, 0.1354], ["O", "2i", 0.2555, 0.3109, 0.135], ["O", "2i", 0.3437, 0.2278, 0.6317], ["O", "2i", 0.3592, 0.5543, 0.6305], ["O", "2i", 0.3588, 0.9026, 0.6306]], "relaxed_in": "r²SCAN", "starting_structure": "a calculated one from the Materials Project"}, "ground_state": {"method": "r²SCAN", "program": "our DFT code", "energy_above_hull_meV_per_atom": 75, "magnetic_order": "ferromagnetic", "kind_of_order_is_decided_in_this_method": false}, "notes_on_the_results": {"notes": ["The remaining notes are on the crystal's structure and ground state.", "The magnetic order is undecided, since the lowest states are too close to rank with confidence.", "The ground state's Fermi level lies about 1.4 eV below a gap of about 0.8 eV, with 5 holes between them for every 43 atoms."]}, "run_times": {"this_property": ["Our DFT code, r²SCAN single point with Bader charges (43 atoms, 192 k-points, spin-polarised): 5.0 min on 16 vCPUs (AMD EPYC)."]}}